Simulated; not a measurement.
{"material": "β-AlGaO₃/β-Al₀.₅Ga₁.₅O₃ on β-Al₀.₅Ga₁.₅O₃(010)", "family": "junctions of β-Ga₂O₃'s alloys", "design": {"substrate": "beta-Al0.5Ga1.5O3", "face": "010", "first": "beta-AlGaO3", "second": "beta-Al0.5Ga1.5O3"}, "junction": "β-AlGaO₃/β-Al₀.₅Ga₁.₅O₃ on β-Al₀.₅Ga₁.₅O₃(010)", "structure": "β-gallia", "substrate": "β-Al₀.₅Ga₁.₅O₃", "face": "(010)", "method": {"program": "dft", "version": "0.2.0 for most permittivities and relaxations of superlattices", "settings": "PAW at 520 eV. Each layer is relaxed in r²SCAN as a strained bulk crystal. Its band edges are those of a dielectric-dependent hybrid, which is PBE0 with its share of exact exchange set once to the inverse of the layer's electronic permittivity in r²SCAN. r²SCAN adds the shifts from a finer k-mesh and from spin–orbit coupling. The potentials at the atoms of an r²SCAN superlattice line up the two layers, whose middles are held while the interfaces relax, and the barriers are the mean of its two interfaces'."}, "check_against_measurements": {"summary": "The barrier for electrons was compared with 10 measured junctions of β-(Al,Ga)₂O₃ on β-Ga₂O₃ (Bhuiyan et al., 2020, 2021 and 2023; Wakabayashi et al., 2018), each a valence offset from photoemission plus measured gaps, with up to 52% Al, which was rounded to eighths. Its mean error was 0.07 eV in a value and 0.12 eV in a change between two junctions, but nine of the ten come from one laboratory and are uncertain by 0.15 to 0.2 eV, and four are on (100), which isn't offered here since its calculated value depends by up to 0.2 eV on where the alloy's cell is cut. The barrier for holes, on which the type of alignment rests, failed its check, and the face's effect, alloys with In or more Al, other substrates and the gaps are unchecked.", "properties": {"barrier for electrons": {"bar": "met", "least_change_taken_as_resolved": "0.2 eV"}}, "failed": {"barrier for holes": "an error in a change of 0.133 eV, against a bar of 0.06 and 0.125 for predicting no change"}}, "warnings": "An alloy is one small ordered cell, the interfaces are undoped, and the atoms don't vibrate. Whether a layer could be grown, or would relax its strain, separate or take another structure, is untested.", "definitions": "The barrier for electrons is the second layer's conduction edge less the first's, and that for holes is the first's valence edge less the second's. Of the four methods, the last is the result, and the only one that the check against measurements speaks of. The substrate only sets the lattice in the plane. Strain is positive under tension, against a lattice that in an alloy is interpolated linearly between calculated ones.", "barriers_from_the_first_layer_into_the_second_eV": {"r²SCAN": {"electrons": -0.567, "holes": 0.097}, "HSE06": {"electrons": -0.549, "holes": 0.062}, "dielectric-dependent hybrid": {"electrons": -0.616, "holes": -0.061}, "that hybrid with spin–orbit coupling": {"electrons": -0.616, "holes": -0.061}}, "calculated_alignment": "between straddling and staggered, as one barrier is under 0.1 eV", "layers": [{"material": "β-AlGaO₃", "is_an_ordered_model_of_an_alloy": true, "strains_along_the_cell_vectors_in_the_plane_percent": [0.82, 0.92], "principal_strains_in_the_plane_percent": [0.81, 0.96], "strain_along_the_growth_percent": -1.18, "mean_bonds_A": {"Al–O": 1.934, "Ga–O in tetrahedra": 1.847}, "electronic_permittivity_r2scan": 3.35, "share_of_exact_exchange": 0.298, "orbitals_of_the_edges_r2scan": {"valence": {"O 2p": 0.981, "Ga 4p": 0.007}, "conduction": {"O 2s": 0.305, "O 2p": 0.06, "Al 3s": 0.196, "Ga 4s": 0.425, "Ga 4p": 0.013}}, "gap_eV": {"r²SCAN": 3.864, "HSE06": 5.013, "dielectric-dependent hybrid": 6.26, "that hybrid with spin–orbit coupling": 6.261}, "structure_before_relaxing_A": {"symbols": ["O", "O", "O", "O", "O", "O", "O", "O", "O", "O", "O", "O", "Al", "Al", "Al", "Al", "Ga", "Ga", "Ga", "Ga"], "cell": [[5.761, 0.0, 0.0], [-2.910677, 11.787965, 0.0], [0.0, 0.0, 2.958312]], "positions": [[0.153448, 1.945014, 0.0], [2.739896, 2.039318, 0.0], [0.036881, 5.846831, 0.0], [2.813442, 5.941134, 0.0], [0.110427, 9.748647, 0.0], [2.696875, 9.842951, 0.0], [4.26878, 0.047152, 1.479156], [1.565766, 3.854665, 1.479156], [4.152213, 3.948968, 1.479156], [-1.30189, 7.838997, 1.479156], [1.284557, 7.933301, 1.479156], [-1.418457, 11.740813, 1.479156], [2.962416, 4.007908, 0.0], [-0.112093, 7.780057, 0.0], [1.343246, 1.886074, 1.479156], [1.507077, 9.901891, 1.479156], [4.318034, 1.060917, 0.0], [-1.467711, 10.727048, 0.0], [-0.012373, 4.833066, 1.479156], [2.862695, 6.954899, 1.479156]]}, "structure_after_relaxing_A": {"symbols": ["O", "O", "O", "O", "O", "O", "O", "O", "O", "O", "O", "O", "Al", "Al", "Al", "Al", "Ga", "Ga", "Ga", "Ga"], "cell": [[5.761, 0.0, 0.0], [-2.910677, 11.787965, 0.0], [0.0, 0.0, 2.93893]], "positions": [[0.19654, 1.929838, 0.0], [2.729912, 2.069231, 0.0], [0.038425, 5.911523, 0.0], [2.811898, 5.876442, -0.0], [0.120411, 9.718734, -0.0], [2.653783, 9.858127, 0.0], [4.267237, -0.01754, 1.469465], [1.575749, 3.824751, 1.469465], [4.109122, 3.964144, 1.469465], [-1.258799, 7.823821, 1.469465], [1.274574, 7.963214, 1.469465], [-1.416914, 11.805506, 1.469465], [2.932264, 4.009838, 0.0], [-0.081942, 7.778127, 0.0], [1.373397, 1.884144, 1.469465], [1.476926, 9.903821, 1.469465], [4.32818, 1.07619, 0.0], [-1.477857, 10.711776, 0.0], [-0.022519, 4.817793, 1.469465], [2.872842, 6.970172, 1.469465]]}}, {"material": "β-Al₀.₅Ga₁.₅O₃", "is_an_ordered_model_of_an_alloy": true, "strains_along_the_cell_vectors_in_the_plane_percent": [0.0, 0.0], "principal_strains_in_the_plane_percent": [-0.0, 0.0], "strain_along_the_growth_percent": -0.35, "mean_bonds_A": {"Al–O": 1.939, "Ga–O": 1.987, "Ga–O in tetrahedra": 1.842}, "electronic_permittivity_r2scan": 3.55, "share_of_exact_exchange": 0.282, "orbitals_of_the_edges_r2scan": {"valence": {"O 2p": 0.984, "Ga 3d": 0.011}, "conduction": {"O 2s": 0.308, "O 2p": 0.046, "Al 3s": 0.074, "Ga 4s": 0.559, "Ga 4p": 0.012}}, "gap_eV": {"r²SCAN": 3.394, "HSE06": 4.526, "dielectric-dependent hybrid": 5.583, "that hybrid with spin–orbit coupling": 5.583}, "structure_before_relaxing_A": {"symbols": ["O", "O", "O", "O", "O", "O", "O", "O", "O", "O", "O", "O", "Al", "Al", "Ga", "Ga", "Ga", "Ga", "Ga", "Ga"], "cell": [[5.761, 0.0, 0.0], [-2.910677, 11.787965, 0.0], [0.0, 0.0, 3.007]], "positions": [[0.153448, 1.945014, 0.0], [2.739896, 2.039318, 0.0], [0.036881, 5.846831, 0.0], [2.813442, 5.941134, 0.0], [0.110427, 9.748647, 0.0], [2.696875, 9.842951, 0.0], [4.26878, 0.047152, 1.5035], [1.565766, 3.854665, 1.5035], [4.152213, 3.948968, 1.5035], [-1.30189, 7.838997, 1.5035], [1.284557, 7.933301, 1.5035], [-1.418457, 11.740813, 1.5035], [2.962416, 4.007908, 0.0], [-0.112093, 7.780057, 0.0], [1.343246, 1.886074, 1.5035], [1.507077, 9.901891, 1.5035], [4.318034, 1.060917, 0.0], [-1.467711, 10.727048, 0.0], [-0.012373, 4.833066, 1.5035], [2.862695, 6.954899, 1.5035]]}, "structure_after_relaxing_A": {"symbols": ["O", "O", "O", "O", "O", "O", "O", "O", "O", "O", "O", "O", "Al", "Al", "Ga", "Ga", "Ga", "Ga", "Ga", "Ga"], "cell": [[5.761, 0.0, 0.0], [-2.910677, 11.787965, 0.0], [0.0, 0.0, 2.996331]], "positions": [[0.148571, 1.977294, -0.0], [2.762828, 2.112978, -0.0], [0.02595, 5.896006, -0.0], [2.824373, 5.89196, 0.0], [0.087495, 9.674987, 0.0], [2.701752, 9.810671, 0.0], [4.266325, 0.030011, 1.498166], [1.598847, 3.895765, 1.498166], [4.111105, 3.992489, 1.498166], [-1.260782, 7.795476, 1.498166], [1.251476, 7.8922, 1.498166], [-1.416002, 11.757954, 1.498166], [2.954173, 4.044732, -0.0], [-0.10385, 7.743233, 0.0], [1.365793, 1.907407, 1.498166], [1.48453, 9.880558, 1.498166], [4.314434, 1.085655, -0.0], [-1.464111, 10.702311, 0.0], [-0.021219, 4.838561, 1.498166], [2.871541, 6.949404, 1.498166]]}}], "superlattice": {"thicknesses_A": {"β-Al₀.₅Ga₁.₅O₃": 10.5, "β-AlGaO₃": 10.3}, "atoms_held": [2, 5, 9, 12, 16, 19, 22, 25, 29, 32, 36, 39, 44, 47, 50, 53, 58, 61, 64, 67, 71, 74, 78, 81, 85, 88, 93, 96, 100, 103, 107, 110, 113, 116, 121, 124, 127, 130, 135, 138], "structure_before_relaxing_A": {"symbols": ["O", "O", "O", "O", "O", "O", "O", "O", "O", "O", "O", "O", "O", "O", "O", "O", "O", "O", "O", "O", "O", "O", "O", "O", "O", "O", "O", "O", "O", "O", "O", "O", "O", "O", "O", "O", "O", "O", "O", "O", "O", "O", "Al", "Al", "Al", "Al", "Al", "Al", "Al", "Ga", "Ga", "Ga", "Ga", "Ga", "Ga", "Ga", "Ga", "Ga", "Ga", "Ga", "Ga", "Ga", "Ga", "Ga", "Ga", "Ga", "Ga", "Ga", "Ga", "Ga", "O", "O", "O", "O", "O", "O", "O", "O", "O", "O", "O", "O", "O", "O", "O", "O", "O", "O", "O", "O", "O", "O", "O", "O", "O", "O", "O", "O", "O", "O", "O", "O", "O", "O", "O", "O", "O", "O", "O", "O", "O", "O", "Al", "Al", "Al", "Al", "Al", "Al", "Al", "Al", "Al", "Al", "Al", "Al", "Al", "Al", "Ga", "Ga", "Ga", "Ga", "Ga", "Ga", "Ga", "Ga", "Ga", "Ga", "Ga", "Ga", "Ga", "Ga"], "cell": [[5.761, 0.0, 0.0], [-2.910677, 11.787965, 0.0], [0.0, 0.0, 20.773414]], "positions": [[0.148571, 1.977294, -0.0], [0.148571, 1.977294, 2.996331], [0.148571, 1.977294, 5.992662], [0.148571, 1.977294, 8.988993], [2.762828, 2.112978, 2.996331], [2.762828, 2.112978, 5.992662], [2.762828, 2.112978, 8.988993], [0.02595, 5.896006, -0.0], [0.02595, 5.896006, 2.996331], [0.02595, 5.896006, 5.992662], [0.02595, 5.896006, 8.988993], [2.824373, 5.89196, 2.996331], [2.824373, 5.89196, 5.992662], [2.824373, 5.89196, 8.988993], [0.087495, 9.674987, -0.0], [0.087495, 9.674987, 2.996331], [0.087495, 9.674987, 5.992662], [0.087495, 9.674987, 8.988993], [2.701752, 9.810671, 2.996331], [2.701752, 9.810671, 5.992662], [2.701752, 9.810671, 8.988993], [4.266325, 0.030011, 1.498166], [4.266325, 0.030011, 4.494497], [4.266325, 0.030011, 7.490828], [1.598847, 3.895765, 1.498166], [1.598847, 3.895765, 4.494497], [1.598847, 3.895765, 7.490828], [1.598847, 3.895765, 10.487159], [4.111105, 3.992489, 1.498166], [4.111105, 3.992489, 4.494497], [4.111105, 3.992489, 7.490828], [-1.260782, 7.795476, 1.498166], [-1.260782, 7.795476, 4.494497], [-1.260782, 7.795476, 7.490828], [-1.260782, 7.795476, 10.487159], [1.251476, 7.8922, 1.498166], [1.251476, 7.8922, 4.494497], [1.251476, 7.8922, 7.490828], [-1.416002, 11.757954, 1.498166], [-1.416002, 11.757954, 4.494497], [-1.416002, 11.757954, 7.490828], [-1.416002, 11.757954, 10.487159], [2.954173, 4.044732, -0.0], [2.954173, 4.044732, 2.996331], [2.954173, 4.044732, 5.992662], [2.954173, 4.044732, 8.988993], [-0.10385, 7.743233, 2.996331], [-0.10385, 7.743233, 5.992662], [-0.10385, 7.743233, 8.988993], [1.365793, 1.907407, 1.498166], [1.365793, 1.907407, 4.494497], [1.365793, 1.907407, 7.490828], [1.48453, 9.880558, 1.498166], [1.48453, 9.880558, 4.494497], [1.48453, 9.880558, 7.490828], [1.48453, 9.880558, 10.487159], [4.314434, 1.085655, -0.0], [4.314434, 1.085655, 2.996331], [4.314434, 1.085655, 5.992662], [4.314434, 1.085655, 8.988993], [-1.464111, 10.702311, 2.996331], [-1.464111, 10.702311, 5.992662], [-1.464111, 10.702311, 8.988993], [-0.021219, 4.838561, 1.498166], [-0.021219, 4.838561, 4.494497], [-0.021219, 4.838561, 7.490828], [2.871541, 6.949404, 1.498166], [2.871541, 6.949404, 4.494497], [2.871541, 6.949404, 7.490828], [2.871541, 6.949404, 10.487159], [0.19654, 1.929838, 11.956624], [0.19654, 1.929838, 14.895554], [0.19654, 1.929838, 17.834483], [2.729912, 2.069231, 11.956624], [2.729912, 2.069231, 14.895554], [2.729912, 2.069231, 17.834483], [2.729912, 2.069231, 0.0], [0.038425, 5.911523, 11.956624], [0.038425, 5.911523, 14.895554], [0.038425, 5.911523, 17.834483], [2.811898, 5.876442, 11.956624], [2.811898, 5.876442, 14.895554], [2.811898, 5.876442, 17.834483], [2.811898, 5.876442, 0.0], [0.120411, 9.718734, 11.956624], [0.120411, 9.718734, 14.895554], [0.120411, 9.718734, 17.834483], [2.653783, 9.858127, 11.956624], [2.653783, 9.858127, 14.895554], [2.653783, 9.858127, 17.834483], [2.653783, 9.858127, 0.0], [1.35656, 11.770425, 10.487159], [1.35656, 11.770425, 13.426088], [1.35656, 11.770425, 16.365018], [1.35656, 11.770425, 19.303949], [1.575749, 3.824751, 13.426088], [1.575749, 3.824751, 16.365018], [1.575749, 3.824751, 19.303949], [4.109122, 3.964144, 10.487159], [4.109122, 3.964144, 13.426088], [4.109122, 3.964144, 16.365018], [4.109122, 3.964144, 19.303949], [-1.258799, 7.823821, 13.426088], [-1.258799, 7.823821, 16.365018], [-1.258799, 7.823821, 19.303949], [1.274574, 7.963214, 10.487159], [1.274574, 7.963214, 13.426088], [1.274574, 7.963214, 16.365018], [1.274574, 7.963214, 19.303949], [1.493763, 0.017541, 13.426088], [1.493763, 0.017541, 16.365018], [1.493763, 0.017541, 19.303949], [2.932264, 4.009838, 11.956624], [2.932264, 4.009838, 14.895554], [2.932264, 4.009838, 17.834483], [-0.081942, 7.778127, 11.956624], [-0.081942, 7.778127, 14.895554], [-0.081942, 7.778127, 17.834483], [-0.081942, 7.778127, 0.0], [1.373397, 1.884144, 10.487159], [1.373397, 1.884144, 13.426088], [1.373397, 1.884144, 16.365018], [1.373397, 1.884144, 19.303949], [1.476926, 9.903821, 13.426088], [1.476926, 9.903821, 16.365018], [1.476926, 9.903821, 19.303949], [4.32818, 1.07619, 11.956624], [4.32818, 1.07619, 14.895554], [4.32818, 1.07619, 17.834483], [-1.477857, 10.711776, 11.956624], [-1.477857, 10.711776, 14.895554], [-1.477857, 10.711776, 17.834483], [-1.477857, 10.711776, 0.0], [-0.022519, 4.817793, 10.487159], [-0.022519, 4.817793, 13.426088], [-0.022519, 4.817793, 16.365018], [-0.022519, 4.817793, 19.303949], [2.872842, 6.970172, 13.426088], [2.872842, 6.970172, 16.365018], [2.872842, 6.970172, 19.303949]]}, "structure_after_relaxing_A": {"symbols": ["O", "O", "O", "O", "O", "O", "O", "O", "O", "O", "O", "O", "O", "O", "O", "O", "O", "O", "O", "O", "O", "O", "O", "O", "O", "O", "O", "O", "O", "O", "O", "O", "O", "O", "O", "O", "O", "O", "O", "O", "O", "O", "Al", "Al", "Al", "Al", "Al", "Al", "Al", "Ga", "Ga", "Ga", "Ga", "Ga", "Ga", "Ga", "Ga", "Ga", "Ga", "Ga", "Ga", "Ga", "Ga", "Ga", "Ga", "Ga", "Ga", "Ga", "Ga", "Ga", "O", "O", "O", "O", "O", "O", "O", "O", "O", "O", "O", "O", "O", "O", "O", "O", "O", "O", "O", "O", "O", "O", "O", "O", "O", "O", "O", "O", "O", "O", "O", "O", "O", "O", "O", "O", "O", "O", "O", "O", "O", "O", "Al", "Al", "Al", "Al", "Al", "Al", "Al", "Al", "Al", "Al", "Al", "Al", "Al", "Al", "Ga", "Ga", "Ga", "Ga", "Ga", "Ga", "Ga", "Ga", "Ga", "Ga", "Ga", "Ga", "Ga", "Ga"], "cell": [[5.761, 0.0, 0.0], [-2.910677, 11.787965, 0.0], [0.0, 0.0, 20.773414]], "positions": [[0.172015, 1.951221, -0.05077], [0.148701, 1.978522, 2.991205], [0.148571, 1.977294, 5.992662], [0.184917, 1.962776, 9.045011], [2.758617, 2.110755, 2.994826], [2.762828, 2.112978, 5.992662], [2.746086, 2.09987, 9.027951], [0.031593, 5.904353, 0.018002], [0.026471, 5.900223, 2.998468], [0.02595, 5.896006, 5.992662], [0.02703, 5.897075, 8.980629], [2.823888, 5.887802, 2.998523], [2.824373, 5.89196, 5.992662], [2.819195, 5.880453, 8.977937], [0.10505, 9.698732, -0.032398], [0.091477, 9.677451, 2.99492], [0.087495, 9.674987, 5.992662], [0.091102, 9.687218, 8.983696], [2.701334, 9.809523, 2.991027], [2.701752, 9.810671, 5.992662], [2.715377, 9.821097, 8.988959], [4.269689, 0.038667, 1.502571], [4.266325, 0.030011, 4.494497], [4.275629, 0.04383, 7.496364], [1.59443, 3.884069, 1.497476], [1.598847, 3.895765, 4.494497], [1.596339, 3.889003, 7.492141], [1.580709, 3.838029, 10.47495], [4.112004, 3.977898, 1.504097], [4.111105, 3.992489, 4.494497], [4.112446, 3.97657, 7.490746], [-1.261663, 7.810108, 1.504025], [-1.260782, 7.795476, 4.494497], [-1.261528, 7.794877, 7.485983], [-1.26172, 7.809957, 10.466711], [1.25563, 7.903941, 1.497371], [1.251476, 7.8922, 4.494497], [1.25269, 7.896758, 7.490755], [-1.419817, 11.749728, 1.502557], [-1.416002, 11.757954, 4.494497], [-1.410362, 11.764877, 7.482877], [-1.412566, 11.811165, 10.469403], [2.942315, 4.026182, 0.016823], [2.951545, 4.03651, 2.999645], [2.954173, 4.044732, 5.992662], [2.944136, 4.028079, 8.982281], [-0.101083, 7.751779, 2.999382], [-0.10385, 7.743233, 5.992662], [-0.099912, 7.75328, 8.977396], [1.354198, 1.893762, 1.481851], [1.365793, 1.907407, 4.494497], [1.358475, 1.904478, 7.504386], [1.495824, 9.894488, 1.481513], [1.48453, 9.880558, 4.494497], [1.48849, 9.891839, 7.495976], [1.500247, 9.899162, 10.48955], [4.319983, 1.080791, -0.005116], [4.312436, 1.089914, 2.999821], [4.314434, 1.085655, 5.992662], [4.327619, 1.109241, 8.99093], [-1.462522, 10.698662, 2.999914], [-1.464111, 10.702311, 5.992662], [-1.454607, 10.726981, 8.991681], [-0.023761, 4.836088, 1.507391], [-0.021219, 4.838561, 4.494497], [-0.024497, 4.835999, 7.487015], [2.873967, 6.952201, 1.507329], [2.871541, 6.949404, 4.494497], [2.870088, 6.951325, 7.488083], [2.875128, 6.951458, 10.463748], [0.20798, 1.938171, 11.958279], [0.19654, 1.929838, 14.895554], [0.19601, 1.928906, 17.827953], [2.732952, 2.080081, 11.952078], [2.729912, 2.069231, 14.895554], [2.731913, 2.071102, 17.832915], [2.745843, 2.090825, -0.032335], [0.033947, 5.901219, 11.945615], [0.038425, 5.911523, 14.895554], [0.037888, 5.907729, 17.837107], [2.812464, 5.877114, 11.947871], [2.811898, 5.876442, 14.895554], [2.812319, 5.880372, 17.837026], [2.817874, 5.883893, 0.017996], [0.104287, 9.706322, 11.994492], [0.120411, 9.718734, 14.895554], [0.118016, 9.71721, 17.832899], [2.690642, 9.847235, 12.011786], [2.653783, 9.858127, 14.895554], [2.654052, 9.859233, 17.828112], [2.678532, 9.836777, -0.050814], [1.358858, 11.822351, 10.468645], [1.35969, 11.776219, 13.418644], [1.35656, 11.770425, 16.365018], [1.352932, 11.763042, 19.307767], [1.576961, 3.828648, 13.42625], [1.575749, 3.824751, 16.365018], [1.578239, 3.8351, 19.302808], [4.107776, 3.978796, 10.466983], [4.108746, 3.963806, 13.421051], [4.109122, 3.964144, 16.365018], [4.107765, 3.978122, 19.31022], [-1.257381, 7.808443, 13.42514], [-1.258799, 7.823821, 16.365018], [-1.257574, 7.81003, 19.310413], [1.257959, 7.906634, 10.471811], [1.273265, 7.957261, 13.426856], [1.274574, 7.963214, 16.365018], [1.271706, 7.953087, 19.302813], [1.501439, 0.029792, 13.431159], [1.493763, 0.017541, 16.365018], [1.497161, 0.025633, 19.307947], [2.935454, 4.019355, 11.94574], [2.932264, 4.009838, 14.895554], [2.934164, 4.018229, 17.837536], [-0.091218, 7.762575, 11.949356], [-0.081942, 7.778127, 14.895554], [-0.083715, 7.770085, 17.837777], [-0.09262, 7.761017, 0.016873], [1.385657, 1.903396, 10.49119], [1.37682, 1.893702, 13.431136], [1.373397, 1.884144, 16.365018], [1.380779, 1.896667, 19.286986], [1.473082, 9.900713, 13.440008], [1.476926, 9.903821, 16.365018], [1.469029, 9.89167, 19.287161], [4.335916, 1.098581, 11.959198], [4.32818, 1.07619, 14.895554], [4.328846, 1.073571, 17.837196], [-1.462769, 10.733491, 11.958084], [-1.477857, 10.711776, 14.895554], [-1.478935, 10.715438, 17.837341], [-1.469636, 10.707405, -0.005095], [-0.019571, 4.820237, 10.464316], [-0.023374, 4.819592, 13.423072], [-0.022519, 4.817793, 16.365018], [-0.020753, 4.820664, 19.313363], [2.870173, 6.967198, 13.42187], [2.872842, 6.970172, 16.365018], [2.870882, 6.967646, 19.313379]]}}, "run_times": ["r²SCAN relaxation of a strained layer in the DFT code, 2 runs (20 atoms): 26 to 35 s each on 16 vCPUs (AMD EPYC, Intel Xeon).", "r²SCAN bands and permittivity of a strained layer in the DFT code, 2 runs (20 atoms): 60 to 75 s each on 16 vCPUs (AMD EPYC).", "r²SCAN, HSE06, dielectric-dependent hybrid and spin–orbit levels of a strained layer in the DFT code, 2 runs (20 atoms): 65 to 84 s each on 16 vCPUs (AMD EPYC, Intel Xeon).", "r²SCAN relaxation of the superlattice (140 atoms): 79 s on 16 vCPUs (AMD EPYC)."]}